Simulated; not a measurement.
{"film": "amorphous In–Ga–Zn oxide (In:Ga:Zn = 1:4:1)", "defect": "an oxygen vacancy", "method": "Plane-wave PAW DFT in VASP 6.6.1, with the potentials In_d, Ga_d_GW, Zn, O and H, at 450 eV, in a periodic amorphous cell of about 72 metal atoms, made self-consistent at the one k-point (¼, ¼, ¼). Each run begins with a rough one in PBEsol, which in a charged cell gives a BRMIX warning, as it starts from neutral atoms. Every run is a single point at a structure that r²SCAN relaxed in our DFT code, in a cell that a learned potential had quenched. A defect's structure is a minimum from a search about one site. It needn't be the lowest there, nor its charge the stable one. The cell has one defect for about 100 O, and a uniform background cancels any charge. Its O are matched to the perfect film's by the least movement, which also names any vacant site, and a distance from the defect is from the nearest of that site and its H. r²SCAN and LAK are meta-GGAs, and HSE06 is a screened hybrid. A hyperfine coupling, as ESR or ENDOR sees it, is between the cell's one unpaired electron and a nucleus, with the atoms at rest, scalar relativity and no spin–orbit coupling. It has an isotropic (Fermi contact) part and a dipolar one, and its principal values include both. The core's polarisation is included for O, and left out for the metals. The nuclear g-factors are 5.586 for ¹H, −0.758 for ¹⁷O, 1.231 for ¹¹⁵In, 1.344 for ⁶⁹Ga and 0.350 for ⁶⁷Zn, from PySCF's table. An atom's spin is that within its own sphere, so the atoms' spins add up to less than one, and H's small sphere holds only about 37% of a neutral H atom's. The spread is the share of the atoms over which the spin lies, by the participation ratio of their spins' sizes. The pattern's standard deviation is that in field of all the ESR lines together, resolved splittings included, from the couplings of all the cell's In, Ga and H, taken as those isotopes, over all directions, at a g of 2 and in a much greater field. It isn't one line's width, and where one nucleus gives most of it, ESR may see separate lines. In, Ga and Zn count as bonded to O within 2.65, 2.35 and 2.5 Å, and to H within 2.45, 2.2 and 2.25, and H to O within 1.3. Sites with no such form, which can be most of them, give no value. Two sites that lead to one form count once, and a quantity is over those that have it in all its methods.", "film's_making": "The film is modelled by 8 cubic, periodic and stoichiometric cells of 174 atoms, with no surface and no hydrogen of their own. A learned potential cooled each from a melt, at 10 K/ps from 1,900 to 700 K, at no pressure. r²SCAN relaxed the cells to zero pressure, though a cube keeps a shear stress of about 1 GPa, and aged them: it put a vacancy (neutral, and +2) or a proton at each O, or a hydride beside each metal atom, relaxed, undid that and relaxed again, and kept any form that was over 0.04 eV lower with no O–O or metal–metal bond. A wider search can still find lower ones. A sputtered or ALD film isn't made so, and its structure may differ.", "known_errors": "Such a form is almost never the stable one, and many sites have none. Of about 2,100, 99% lay over the mean of the two neighbouring charges in HSE06, and a neutral H atom by 1.7 to 3.2 eV. In eight small radicals in r²SCAN, each element's largest principal values were on average within 3% of those of PySCF with all electrons. In another, whose spin lies in a p orbital of O, r²SCAN's isotropic part there was 50% too large, and HSE06's 4%. At a Zn with spin in its d shell, the core's term that is left out can exceed the isotropic coupling. In six defects' cells in r²SCAN, four k-points moved the largest isotropic coupling by at most 3%, though in three the gap closed, so a larger cell, which wasn't tried, might not hold the electron so. LAK's and HSE06's values are at r²SCAN's structure, and would differ at their own. No second code has repeated a film.", "lab_check": "Against the largest principal values at ten nuclei, of interstitial Zn in ZnSe, H in CaF₂, muonium in MgO and the radicals ZnH, GaO and InO, HSE06's median miss was 5%, with eight within 30%, which passes our bars of 15% and three quarters. r²SCAN's was 5%, and LAK's 6%. But the only Ga and In among them, in GaO and InO, were 46 and 68% too small in HSE06, 30 and 44% in r²SCAN, and 10 and 12% in LAK. We found no measured coupling of a vacancy, or in a film.", "summary_of": "Hyperfine couplings", "density_g/cm³": 5.53, "cells": 8, "the standard deviation of the whole ESR pattern at charge +1, in mT": {"values": 32, "how_many_of_those_are_of_a_form_that": {"lies over another that a wider search found at its site": 5, "is shallow in r²SCAN, and may ionise in a larger cell": 3}, "mean": {"r²SCAN": 159.9, "LAK": 160.5, "HSE06": 166.2}, "standard_deviation": {"r²SCAN": 183.4, "LAK": 187.2, "HSE06": 193.4}, "least": {"r²SCAN": 34.6, "LAK": 34.2, "HSE06": 36.6}, "most": {"r²SCAN": 851.9, "LAK": 871.0, "HSE06": 887.9}}, "¹¹⁵In's isotropic coupling at the metal with the most spin at charge +1, in MHz": {"values": 5, "how_many_of_those_are_of_a_form_that": {"lies over another that a wider search found at its site": 1}, "mean": {"r²SCAN": 4968, "LAK": 5022, "HSE06": 5243}, "standard_deviation": {"r²SCAN": 2560, "LAK": 2673, "HSE06": 2638}, "least": {"r²SCAN": 1869, "LAK": 1812, "HSE06": 2025}, "most": {"r²SCAN": 8301, "LAK": 8488, "HSE06": 8652}}, "⁶⁹Ga's isotropic coupling at the metal with the most spin at charge +1, in MHz": {"values": 26, "how_many_of_those_are_of_a_form_that": {"is shallow in r²SCAN, and may ionise in a larger cell": 3, "lies over another that a wider search found at its site": 3}, "mean": {"r²SCAN": 1962, "LAK": 2018, "HSE06": 1996}, "standard_deviation": {"r²SCAN": 708, "LAK": 754, "HSE06": 743}, "least": {"r²SCAN": 929, "LAK": 902, "HSE06": 923}, "most": {"r²SCAN": 3405, "LAK": 3574, "HSE06": 3511}, "mean_by_the_atom's_neighbours,_or_for_a_hydroxyl's_H_by_its_O's": {"3 O (19 values)": {"r²SCAN": 1837, "LAK": 1880, "HSE06": 1855}, "4 O (7 values)": {"r²SCAN": 2303, "LAK": 2394, "HSE06": 2380}}}}